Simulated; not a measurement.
{"formula": "C5H10ErNO8", "space_group": "P2_1", "property": "infrared spectrum", "method": {"name": "r²SCAN+rVV10, from the harmonic vibrations at Γ and the Born charges, with the response to a field in r²SCAN", "program": "our DFT code", "known_error": "In our tests of r²SCAN on 200 measured infrared and Raman lines of 41 crystals, half of the frequencies were within 1.6% and nine in ten within 7%, soft ones worst, but no intensity was compared with a measurement; none of those tests used our PAW files with 4f in the core."}, "notes": ["By symmetry, the optical modes are 74A + 73B, seen in both Raman and infrared spectra.", "Only a few kinds of bond are examined in naming a mode's motion, so it may also stretch others.", "The lines are at their harmonic, transverse frequencies. Stability away from Γ wasn't calculated. Intensities are areas, averaged over directions and for a mole of the formula as it's written. A relative one has the largest as 100. Brackets give the direction of the field that is absorbed. Only the main shares of the kinetic energy are given.", "Harmonic stretches of bonds to H lie several per cent above the real ones.", "The remaining notes are on the crystal's structure and ground state.", "Er is calculated as trivalent, with its 4f electrons held in the core, so their moment and levels are left out. Its PAW file is pslibrary's, regenerated with an added f projector that was set by agreement with VASP.", "The gap in r²SCAN+rVV10 is usually too narrow, but the 4f levels that are left out, above all Pr's and Tb's, can really lie inside a wide gap, and make the real one narrower still."], "structure": {"cell": {"a": 6.555, "b": 7.526, "c": 9.041, "beta": 100.54}, "sites": [["N", "2a", 0.158, -0.0062, 0.1934], ["H", "2a", 0.0654, 0.3958, 0.9852], ["H", "2a", 0.0907, 0.625, 0.9425], ["H", "2a", 0.0625, 0.7916, 0.433], ["H", "2a", 0.1638, 0.4581, 0.8221], ["H", "2a", 0.1582, 0.0558, 0.2967], ["H", "2a", 0.1718, 0.4011, 0.2697], ["H", "2a", 0.2112, 0.8646, 0.2153], ["H", "2a", 0.2574, 0.0578, 0.1348], ["H", "2a", 0.4186, 0.5914, 0.6051], ["H", "2a", 0.3963, 0.8201, 0.0324], ["Er", "2a", 0.3392, 0.0402, 0.7062], ["C", "2a", 0.0279, 0.7343, 0.5371], ["C", "2a", 0.056, 0.4932, 0.8955], ["C", "2a", 0.1511, 0.5437, 0.2457], ["C", "2a", 0.433, 0.4478, 0.5848], ["C", "2a", 0.4957, 0.2526, 0.0285], ["O", "2a", 0.0282, 0.1079, 0.7759], ["O", "2a", 0.112, 0.1164, 0.4756], ["O", "2a", 0.1279, 0.7892, 0.6597], ["O", "2a", 0.311, 0.6347, 0.2407], ["O", "2a", 0.3609, 0.3438, 0.6711], ["O", "2a", 0.3887, 0.1279, 0.9618], ["O", "2a", 0.4777, 0.9006, 0.5209], ["O", "2a", 0.4854, 0.3047, 0.1587]], "relaxed_in": "r²SCAN+rVV10", "starting_structure": "a measured one from the Crystallography Open Database"}, "values": {"infrared_active_lines": 147, "strongest_line_cm-1": 1611, "its_intensity_km_per_mol": 2292, "total_intensity_km_per_mol": 13048, "highest_polar_longitudinal_frequency_cm-1": 3268, "lines": [{"frequency_cm-1": 56, "symmetry": "A (∥ b)", "relative_intensity": 0, "raman_active": true, "kinetic_energy": "Er 48%, O 36%"}, {"frequency_cm-1": 75, "symmetry": "B (⊥ b)", "relative_intensity": 0, "raman_active": true, "kinetic_energy": "O 40%, Er 37%"}, {"frequency_cm-1": 83, "symmetry": "A (∥ b)", "relative_intensity": 0, "raman_active": true, "kinetic_energy": "C 29%, O 23%, N 19%"}, {"frequency_cm-1": 87, "symmetry": "B (⊥ b)", "relative_intensity": 2, "raman_active": true, "kinetic_energy": "C 28%, N 25%, O 21%"}, {"frequency_cm-1": 95, "symmetry": "A (∥ b)", "relative_intensity": 0, "raman_active": true, "kinetic_energy": "C 28%, O 28%, N 17%"}, {"frequency_cm-1": 105, "symmetry": "A (∥ b)", "relative_intensity": 0, "raman_active": true, "kinetic_energy": "C 44%, H 21%, O 20%"}, {"frequency_cm-1": 107, "symmetry": "B (⊥ b)", "relative_intensity": 0, "raman_active": true, "kinetic_energy": "O 63%, C 22%"}, {"frequency_cm-1": 114, "symmetry": "B (⊥ b)", "relative_intensity": 2, "raman_active": true, "kinetic_energy": "C 33%, O 33%, H 26%", "motion": "turns HCO₂ groups"}, {"frequency_cm-1": 116, "symmetry": "A (∥ b)", "relative_intensity": 0, "raman_active": true, "kinetic_energy": "O 49%, C 20%, Er 19%"}, {"frequency_cm-1": 120, "symmetry": "B (⊥ b)", "relative_intensity": 0, "raman_active": true, "kinetic_energy": "O 50%, C 21%"}, {"frequency_cm-1": 121, "symmetry": "A (∥ b)", "relative_intensity": 0, "raman_active": true, "kinetic_energy": "O 59%, C 22%", "motion": "shifts HCO₂ groups"}, {"frequency_cm-1": 125, "symmetry": "A (∥ b)", "relative_intensity": 0, "raman_active": true, "kinetic_energy": "O 46%, C 31%"}, {"frequency_cm-1": 126, "symmetry": "B (⊥ b)", "relative_intensity": 0, "raman_active": true, "kinetic_energy": "O 38%, C 20%, Er 19%"}, {"frequency_cm-1": 131, "symmetry": "B (⊥ b)", "relative_intensity": 0, "raman_active": true, "kinetic_energy": "O 41%, C 36%"}, {"frequency_cm-1": 134, "symmetry": "A (∥ b)", "relative_intensity": 0, "raman_active": true, "kinetic_energy": "O 50%, C 27%"}, {"frequency_cm-1": 146, "symmetry": "A (∥ b)", "relative_intensity": 0, "raman_active": true, "kinetic_energy": "O 66%, C 19%", "motion": "shifts HCO₂ groups"}, {"frequency_cm-1": 151, "symmetry": "B (⊥ b)", "relative_intensity": 1, "raman_active": true, "kinetic_energy": "O 51%, Er 22%"}, {"frequency_cm-1": 160, "symmetry": "B (⊥ b)", "relative_intensity": 0, "raman_active": true, "kinetic_energy": "O 73%", "motion": "turns HCO₂ groups"}, {"frequency_cm-1": 160, "symmetry": "A (∥ b)", "relative_intensity": 0, "raman_active": true, "kinetic_energy": "O 32%, C 28%, Er 23%"}, {"frequency_cm-1": 165, "symmetry": "B (⊥ b)", "relative_intensity": 2, "raman_active": true, "kinetic_energy": "C 38%, Er 22%, O 19%"}, {"frequency_cm-1": 167, "symmetry": "A (∥ b)", "relative_intensity": 0, "raman_active": true, "kinetic_energy": "C 39%, O 30%, H 19%"}, {"frequency_cm-1": 171, "symmetry": "A (∥ b)", "relative_intensity": 0, "raman_active": true, "kinetic_energy": "O 69%, C 17%"}, {"frequency_cm-1": 171, "symmetry": "B (⊥ b)", "relative_intensity": 0, "raman_active": true, "kinetic_energy": "O 39%, C 37%, H 19%"}, {"frequency_cm-1": 177, "symmetry": "A (∥ b)", "relative_intensity": 4, "raman_active": true, "kinetic_energy": "O 48%, C 20%, Er 17%"}, {"frequency_cm-1": 185, "symmetry": "B (⊥ b)", "relative_intensity": 1, "raman_active": true, "kinetic_energy": "O 60%, C 25%", "motion": "shifts HCO₂ groups"}, {"frequency_cm-1": 187, "symmetry": "B (⊥ b)", "relative_intensity": 6, "raman_active": true, "kinetic_energy": "O 45%, C 25%"}, {"frequency_cm-1": 188, "symmetry": "A (∥ b)", "relative_intensity": 0, "raman_active": true, "kinetic_energy": "O 38%, C 29%, H 19%"}, {"frequency_cm-1": 191, "symmetry": "A (∥ b)", "relative_intensity": 0, "raman_active": true, "kinetic_energy": "O 56%, H 16%", "motion": "turns HCO₂ groups"}, {"frequency_cm-1": 193, "symmetry": "A (∥ b)", "relative_intensity": 0, "raman_active": true, "kinetic_energy": "O 54%, C 26%", "motion": "shifts HCO₂ groups"}, {"frequency_cm-1": 198, "symmetry": "B (⊥ b)", "relative_intensity": 0, "raman_active": true, "kinetic_energy": "O 58%, C 22%", "motion": "turns HCO₂ groups"}, {"frequency_cm-1": 201, "symmetry": "B (⊥ b)", "relative_intensity": 9, "raman_active": true, "kinetic_energy": "O 47%, C 22%"}, {"frequency_cm-1": 204, "symmetry": "A (∥ b)", "relative_intensity": 0, "raman_active": true, "kinetic_energy": "O 45%, C 24%, H 18%"}, {"frequency_cm-1": 204, "symmetry": "B (⊥ b)", "relative_intensity": 0, "raman_active": true, "kinetic_energy": "O 52%, C 25%", "motion": "turns HCO₂ groups"}, {"frequency_cm-1": 209, "symmetry": "A (∥ b)", "relative_intensity": 0, "raman_active": true, "kinetic_energy": "O 74%", "motion": "shifts HCO₂ groups"}, {"frequency_cm-1": 217, "symmetry": "A (∥ b)", "relative_intensity": 0, "raman_active": true, "kinetic_energy": "O 78%", "motion": "turns HCO₂ groups"}, {"frequency_cm-1": 218, "symmetry": "B (⊥ b)", "relative_intensity": 3, "raman_active": true, "kinetic_energy": "O 67%, C 19%"}, {"frequency_cm-1": 223, "symmetry": "B (⊥ b)", "relative_intensity": 0, "raman_active": true, "kinetic_energy": "O 79%"}, {"frequency_cm-1": 224, "symmetry": "A (∥ b)", "relative_intensity": 0, "raman_active": true, "kinetic_energy": "O 46%, C 21%"}, {"frequency_cm-1": 231, "symmetry": "B (⊥ b)", "relative_intensity": 3, "raman_active": true, "kinetic_energy": "O 33%, N 29%, H 23%"}, {"frequency_cm-1": 234, "symmetry": "A (∥ b)", "relative_intensity": 0, "raman_active": true, "kinetic_energy": "O 54%, C 20%, H 16%", "motion": "turns HCO₂ groups"}, {"frequency_cm-1": 240, "symmetry": "A (∥ b)", "relative_intensity": 7, "raman_active": true, "kinetic_energy": "O 60%, C 16%"}, {"frequency_cm-1": 243, "symmetry": "B (⊥ b)", "relative_intensity": 3, "raman_active": true, "kinetic_energy": "O 63%, H 17%, C 16%", "motion": "turns HCO₂ groups"}, {"frequency_cm-1": 245, "symmetry": "B (⊥ b)", "relative_intensity": 1, "raman_active": true, "kinetic_energy": "O 73%, C 18%"}, {"frequency_cm-1": 248, "symmetry": "A (∥ b)", "relative_intensity": 0, "raman_active": true, "kinetic_energy": "O 64%, C 21%", "motion": "shifts HCO₂ groups"}, {"frequency_cm-1": 249, "symmetry": "B (⊥ b)", "relative_intensity": 3, "raman_active": true, "kinetic_energy": "O 58%, C 19%, H 17%"}, {"frequency_cm-1": 251, "symmetry": "A (∥ b)", "relative_intensity": 0, "raman_active": true, "kinetic_energy": "O 63%, C 17%", "motion": "turns HCO₂ groups"}, {"frequency_cm-1": 255, "symmetry": "B (⊥ b)", "relative_intensity": 1, "raman_active": true, "kinetic_energy": "O 63%, C 18%", "motion": "shifts HCO₂ groups"}, {"frequency_cm-1": 258, "symmetry": "A (∥ b)", "relative_intensity": 3, "raman_active": true, "kinetic_energy": "O 57%", "motion": "turns HCO₂ groups"}, {"frequency_cm-1": 262, "symmetry": "B (⊥ b)", "relative_intensity": 2, "raman_active": true, "kinetic_energy": "O 65%, C 16%", "motion": "stretches Er–O"}, {"frequency_cm-1": 267, "symmetry": "B (⊥ b)", "relative_intensity": 2, "raman_active": true, "kinetic_energy": "O 61%, H 19%, C 15%"}, {"frequency_cm-1": 267, "symmetry": "A (∥ b)", "relative_intensity": 0, "raman_active": true, "kinetic_energy": "O 58%, H 22%"}, {"frequency_cm-1": 273, "symmetry": "B (⊥ b)", "relative_intensity": 0, "raman_active": true, "kinetic_energy": "H 52%, O 37%"}, {"frequency_cm-1": 276, "symmetry": "B (⊥ b)", "relative_intensity": 0, "raman_active": true, "kinetic_energy": "O 43%, H 36%"}, {"frequency_cm-1": 276, "symmetry": "A (∥ b)", "relative_intensity": 0, "raman_active": true, "kinetic_energy": "O 61%, C 24%", "motion": "turns HCO₂ groups"}, {"frequency_cm-1": 284, "symmetry": "A (∥ b)", "relative_intensity": 0, "raman_active": true, "kinetic_energy": "O 80%", "motion": "turns HCO₂ groups"}, {"frequency_cm-1": 285, "symmetry": "A (∥ b)", "relative_intensity": 0, "raman_active": true, "kinetic_energy": "H 50%, O 44%"}, {"frequency_cm-1": 293, "symmetry": "A (∥ b)", "relative_intensity": 1, "raman_active": true, "kinetic_energy": "O 58%, H 34%"}, {"frequency_cm-1": 295, "symmetry": "B (⊥ b)", "relative_intensity": 2, "raman_active": true, "kinetic_energy": "O 80%", "motion": "stretches Er–O"}, {"frequency_cm-1": 296, "symmetry": "B (⊥ b)", "relative_intensity": 3, "raman_active": true, "kinetic_energy": "O 53%, C 26%"}, {"frequency_cm-1": 303, "symmetry": "A (∥ b)", "relative_intensity": 0, "raman_active": true, "kinetic_energy": "O 56%, C 21%"}, {"frequency_cm-1": 308, "symmetry": "B (⊥ b)", "relative_intensity": 0, "raman_active": true, "kinetic_energy": "O 58%, C 23%, H 16%", "motion": "turns HCO₂ groups"}, {"frequency_cm-1": 314, "symmetry": "A (∥ b)", "relative_intensity": 0, "raman_active": true, "kinetic_energy": "O 74%", "motion": "turns HCO₂ groups"}, {"frequency_cm-1": 336, "symmetry": "B (⊥ b)", "relative_intensity": 0, "raman_active": true, "kinetic_energy": "O 80%", "motion": "turns HCO₂ groups"}, {"frequency_cm-1": 540, "symmetry": "A (∥ b)", "relative_intensity": 0, "raman_active": true, "kinetic_energy": "H 95%", "motion": "bends CH₃NH₃ groups"}, {"frequency_cm-1": 541, "symmetry": "B (⊥ b)", "relative_intensity": 0, "raman_active": true, "kinetic_energy": "H 95%", "motion": "bends CH₃NH₃ groups"}, {"frequency_cm-1": 765, "symmetry": "A (∥ b)", "relative_intensity": 2, "raman_active": true, "kinetic_energy": "O 72%, C 26%", "motion": "bends HCO₂ groups"}, {"frequency_cm-1": 770, "symmetry": "B (⊥ b)", "relative_intensity": 0, "raman_active": true, "kinetic_energy": "O 73%, C 25%", "motion": "bends HCO₂ groups"}, {"frequency_cm-1": 793, "symmetry": "A (∥ b)", "relative_intensity": 0, "raman_active": true, "kinetic_energy": "O 74%, C 23%", "motion": "bends HCO₂ groups"}, {"frequency_cm-1": 796, "symmetry": "B (⊥ b)", "relative_intensity": 4, "raman_active": true, "kinetic_energy": "O 74%, C 23%", "motion": "bends HCO₂ groups"}, {"frequency_cm-1": 800, "symmetry": "A (∥ b)", "relative_intensity": 3, "raman_active": true, "kinetic_energy": "O 73%, C 24%", "motion": "bends HCO₂ groups"}, {"frequency_cm-1": 805, "symmetry": "B (⊥ b)", "relative_intensity": 1, "raman_active": true, "kinetic_energy": "O 74%, C 24%", "motion": "bends HCO₂ groups"}, {"frequency_cm-1": 806, "symmetry": "A (∥ b)", "relative_intensity": 3, "raman_active": true, "kinetic_energy": "O 73%, C 24%", "motion": "bends HCO₂ groups"}, {"frequency_cm-1": 806, "symmetry": "B (⊥ b)", "relative_intensity": 1, "raman_active": true, "kinetic_energy": "O 73%, C 24%", "motion": "bends HCO₂ groups"}, {"frequency_cm-1": 993, "symmetry": "A (∥ b)", "relative_intensity": 0, "raman_active": true, "kinetic_energy": "H 94%", "motion": "bends CH₃NH₃ groups"}, {"frequency_cm-1": 996, "symmetry": "B (⊥ b)", "relative_intensity": 2, "raman_active": true, "kinetic_energy": "H 91%", "motion": "bends CH₃NH₃ groups"}, {"frequency_cm-1": 1008, "symmetry": "B (⊥ b)", "relative_intensity": 0, "raman_active": true, "kinetic_energy": "H 87%", "motion": "bends CH₃NH₃ groups"}, {"frequency_cm-1": 1012, "symmetry": "A (∥ b)", "relative_intensity": 0, "raman_active": true, "kinetic_energy": "H 56%, C 24%, N 19%", "motion": "bends CH₃NH₃ groups"}, {"frequency_cm-1": 1018, "symmetry": "B (⊥ b)", "relative_intensity": 0, "raman_active": true, "kinetic_energy": "C 42%, N 37%, H 21%", "motion": "stretches C–N"}, {"frequency_cm-1": 1018, "symmetry": "A (∥ b)", "relative_intensity": 0, "raman_active": true, "kinetic_energy": "H 50%, C 27%, N 23%"}, {"frequency_cm-1": 1047, "symmetry": "A (∥ b)", "relative_intensity": 0, "raman_active": true, "kinetic_energy": "H 55%, C 39%", "motion": "bends HCO₂ groups"}, {"frequency_cm-1": 1050, "symmetry": "B (⊥ b)", "relative_intensity": 0, "raman_active": true, "kinetic_energy": "H 55%, C 39%", "motion": "bends HCO₂ groups"}, {"frequency_cm-1": 1062, "symmetry": "A (∥ b)", "relative_intensity": 0, "raman_active": true, "kinetic_energy": "H 56%, C 38%", "motion": "bends HCO₂ groups"}, {"frequency_cm-1": 1064, "symmetry": "B (⊥ b)", "relative_intensity": 0, "raman_active": true, "kinetic_energy": "H 56%, C 38%", "motion": "bends HCO₂ groups"}, {"frequency_cm-1": 1084, "symmetry": "A (∥ b)", "relative_intensity": 0, "raman_active": true, "kinetic_energy": "H 58%, C 37%", "motion": "bends HCO₂ groups"}, {"frequency_cm-1": 1085, "symmetry": "B (⊥ b)", "relative_intensity": 0, "raman_active": true, "kinetic_energy": "H 58%, C 37%", "motion": "bends HCO₂ groups"}, {"frequency_cm-1": 1095, "symmetry": "A (∥ b)", "relative_intensity": 0, "raman_active": true, "kinetic_energy": "H 58%, C 36%", "motion": "bends HCO₂ groups"}, {"frequency_cm-1": 1096, "symmetry": "B (⊥ b)", "relative_intensity": 0, "raman_active": true, "kinetic_energy": "H 59%, C 36%", "motion": "bends HCO₂ groups"}, {"frequency_cm-1": 1306, "symmetry": "A (∥ b)", "relative_intensity": 0, "raman_active": true, "kinetic_energy": "H 71%, C 15%", "motion": "bends CH₃NH₃ groups"}, {"frequency_cm-1": 1307, "symmetry": "B (⊥ b)", "relative_intensity": 0, "raman_active": true, "kinetic_energy": "H 71%, C 16%", "motion": "bends CH₃NH₃ groups"}, {"frequency_cm-1": 1309, "symmetry": "A (∥ b)", "relative_intensity": 0, "raman_active": true, "kinetic_energy": "H 72%, C 16%", "motion": "bends CH₃NH₃ groups"}, {"frequency_cm-1": 1311, "symmetry": "B (⊥ b)", "relative_intensity": 0, "raman_active": true, "kinetic_energy": "H 72%", "motion": "bends CH₃NH₃ groups"}, {"frequency_cm-1": 1368, "symmetry": "A (∥ b)", "relative_intensity": 4, "raman_active": true, "kinetic_energy": "O 49%, C 36%", "motion": "stretches C–O"}, {"frequency_cm-1": 1376, "symmetry": "B (⊥ b)", "relative_intensity": 0, "raman_active": true, "kinetic_energy": "H 77%, O 17%", "motion": "bends HCO₂ groups"}, {"frequency_cm-1": 1378, "symmetry": "A (∥ b)", "relative_intensity": 1, "raman_active": true, "kinetic_energy": "H 65%, O 24%", "motion": "bends HCO₂ groups"}, {"frequency_cm-1": 1379, "symmetry": "B (⊥ b)", "relative_intensity": 15, "raman_active": true, "kinetic_energy": "O 46%, C 32%, H 23%", "motion": "stretches C–O symmetrically"}, {"frequency_cm-1": 1381, "symmetry": "A (∥ b)", "relative_intensity": 2, "raman_active": true, "kinetic_energy": "O 43%, H 30%, C 27%", "motion": "stretches C–O symmetrically"}, {"frequency_cm-1": 1384, "symmetry": "B (⊥ b)", "relative_intensity": 0, "raman_active": true, "kinetic_energy": "O 52%, C 36%", "motion": "stretches C–O symmetrically"}, {"frequency_cm-1": 1386, "symmetry": "B (⊥ b)", "relative_intensity": 4, "raman_active": true, "kinetic_energy": "H 83%", "motion": "bends HCO₂ groups"}, {"frequency_cm-1": 1386, "symmetry": "A (∥ b)", "relative_intensity": 4, "raman_active": true, "kinetic_energy": "H 80%, O 16%", "motion": "bends HCO₂ groups"}, {"frequency_cm-1": 1391, "symmetry": "A (∥ b)", "relative_intensity": 7, "raman_active": true, "kinetic_energy": "O 54%, C 39%", "motion": "stretches C–O symmetrically"}, {"frequency_cm-1": 1394, "symmetry": "B (⊥ b)", "relative_intensity": 5, "raman_active": true, "kinetic_energy": "O 52%, C 38%", "motion": "stretches C–O symmetrically"}, {"frequency_cm-1": 1398, "symmetry": "A (∥ b)", "relative_intensity": 4, "raman_active": true, "kinetic_energy": "O 50%, C 34%, H 16%", "motion": "stretches C–O symmetrically"}, {"frequency_cm-1": 1400, "symmetry": "B (⊥ b)", "relative_intensity": 0, "raman_active": true, "kinetic_energy": "O 48%, C 33%, H 19%", "motion": "stretches C–O symmetrically"}, {"frequency_cm-1": 1402, "symmetry": "B (⊥ b)", "relative_intensity": 2, "raman_active": true, "kinetic_energy": "H 68%, O 22%", "motion": "bends HCO₂ groups"}, {"frequency_cm-1": 1405, "symmetry": "A (∥ b)", "relative_intensity": 1, "raman_active": true, "kinetic_energy": "H 84%", "motion": "bends HCO₂ groups"}, {"frequency_cm-1": 1406, "symmetry": "A (∥ b)", "relative_intensity": 0, "raman_active": true, "kinetic_energy": "H 64%, O 23%", "motion": "bends HCO₂ groups"}, {"frequency_cm-1": 1411, "symmetry": "B (⊥ b)", "relative_intensity": 4, "raman_active": true, "kinetic_energy": "H 72%, O 19%", "motion": "bends HCO₂ groups"}, {"frequency_cm-1": 1450, "symmetry": "B (⊥ b)", "relative_intensity": 0, "raman_active": true, "kinetic_energy": "H 87%", "motion": "bends CH₃NH₃ groups"}, {"frequency_cm-1": 1460, "symmetry": "A (∥ b)", "relative_intensity": 0, "raman_active": true, "kinetic_energy": "H 86%", "motion": "bends CH₃NH₃ groups"}, {"frequency_cm-1": 1481, "symmetry": "A (∥ b)", "relative_intensity": 0, "raman_active": true, "kinetic_energy": "H 96%", "motion": "bends CH₃NH₃ groups"}, {"frequency_cm-1": 1487, "symmetry": "B (⊥ b)", "relative_intensity": 0, "raman_active": true, "kinetic_energy": "H 96%", "motion": "bends CH₃NH₃ groups"}, {"frequency_cm-1": 1489, "symmetry": "A (∥ b)", "relative_intensity": 0, "raman_active": true, "kinetic_energy": "H 96%", "motion": "bends CH₃NH₃ groups"}, {"frequency_cm-1": 1491, "symmetry": "B (⊥ b)", "relative_intensity": 0, "raman_active": true, "kinetic_energy": "H 96%", "motion": "bends CH₃NH₃ groups"}, {"frequency_cm-1": 1540, "symmetry": "A (∥ b)", "relative_intensity": 4, "raman_active": true, "kinetic_energy": "H 81%", "motion": "bends CH₃NH₃ groups"}, {"frequency_cm-1": 1544, "symmetry": "B (⊥ b)", "relative_intensity": 3, "raman_active": true, "kinetic_energy": "H 85%", "motion": "bends CH₃NH₃ groups"}, {"frequency_cm-1": 1581, "symmetry": "A (∥ b)", "relative_intensity": 0, "raman_active": true, "kinetic_energy": "C 67%, O 24%", "motion": "stretches C–O antisymmetrically"}, {"frequency_cm-1": 1584, "symmetry": "B (⊥ b)", "relative_intensity": 26, "raman_active": true, "kinetic_energy": "C 64%, O 20%, H 15%", "motion": "stretches C–O antisymmetrically"}, {"frequency_cm-1": 1589, "symmetry": "A (∥ b)", "relative_intensity": 1, "raman_active": true, "kinetic_energy": "C 64%, O 22%", "motion": "stretches C–O antisymmetrically"}, {"frequency_cm-1": 1595, "symmetry": "A (∥ b)", "relative_intensity": 22, "raman_active": true, "kinetic_energy": "C 57%, H 22%, O 21%", "motion": "stretches C–O antisymmetrically"}, {"frequency_cm-1": 1601, "symmetry": "B (⊥ b)", "relative_intensity": 54, "raman_active": true, "kinetic_energy": "C 62%, O 21%, H 16%", "motion": "stretches C–O antisymmetrically"}, {"frequency_cm-1": 1611, "symmetry": "B (⊥ b)", "relative_intensity": 100, "raman_active": true, "kinetic_energy": "C 69%, O 26%", "motion": "stretches C–O antisymmetrically"}, {"frequency_cm-1": 1625, "symmetry": "A (∥ b)", "relative_intensity": 10, "raman_active": true, "kinetic_energy": "C 58%, O 21%, H 20%", "motion": "stretches C–O antisymmetrically"}, {"frequency_cm-1": 1634, "symmetry": "B (⊥ b)", "relative_intensity": 7, "raman_active": true, "kinetic_energy": "H 64%, C 24%", "motion": "bends CH₃NH₃ groups"}, {"frequency_cm-1": 1668, "symmetry": "A (∥ b)", "relative_intensity": 17, "raman_active": true, "kinetic_energy": "H 75%, C 17%", "motion": "bends CH₃NH₃ groups"}, {"frequency_cm-1": 1697, "symmetry": "B (⊥ b)", "relative_intensity": 5, "raman_active": true, "kinetic_energy": "H 62%, C 26%", "motion": "bends CH₃NH₃ groups"}, {"frequency_cm-1": 1707, "symmetry": "A (∥ b)", "relative_intensity": 0, "raman_active": true, "kinetic_energy": "H 94%", "motion": "bends CH₃NH₃ groups"}, {"frequency_cm-1": 1714, "symmetry": "B (⊥ b)", "relative_intensity": 3, "raman_active": true, "kinetic_energy": "H 63%, C 25%", "motion": "bends CH₃NH₃ groups"}, {"frequency_cm-1": 2996, "symmetry": "A (∥ b)", "relative_intensity": 0, "raman_active": true, "kinetic_energy": "H 92%", "motion": "stretches C–H"}, {"frequency_cm-1": 2998, "symmetry": "B (⊥ b)", "relative_intensity": 0, "raman_active": true, "kinetic_energy": "H 92%", "motion": "stretches C–H"}, {"frequency_cm-1": 3008, "symmetry": "B (⊥ b)", "relative_intensity": 52, "raman_active": true, "kinetic_energy": "H 93%", "motion": "stretches N–H"}, {"frequency_cm-1": 3015, "symmetry": "A (∥ b)", "relative_intensity": 19, "raman_active": true, "kinetic_energy": "H 93%", "motion": "stretches N–H"}, {"frequency_cm-1": 3026, "symmetry": "A (∥ b)", "relative_intensity": 4, "raman_active": true, "kinetic_energy": "H 92%", "motion": "stretches C–H"}, {"frequency_cm-1": 3027, "symmetry": "B (⊥ b)", "relative_intensity": 2, "raman_active": true, "kinetic_energy": "H 92%", "motion": "stretches C–H"}, {"frequency_cm-1": 3037, "symmetry": "A (∥ b)", "relative_intensity": 1, "raman_active": true, "kinetic_energy": "H 93%", "motion": "stretches C–H"}, {"frequency_cm-1": 3039, "symmetry": "B (⊥ b)", "relative_intensity": 4, "raman_active": true, "kinetic_energy": "H 93%", "motion": "stretches C–H"}, {"frequency_cm-1": 3057, "symmetry": "A (∥ b)", "relative_intensity": 0, "raman_active": true, "kinetic_energy": "H 93%", "motion": "stretches C–H"}, {"frequency_cm-1": 3060, "symmetry": "B (⊥ b)", "relative_intensity": 0, "raman_active": true, "kinetic_energy": "H 93%", "motion": "stretches C–H"}, {"frequency_cm-1": 3065, "symmetry": "A (∥ b)", "relative_intensity": 7, "raman_active": true, "kinetic_energy": "H 96%", "motion": "stretches C–H symmetrically"}, {"frequency_cm-1": 3067, "symmetry": "B (⊥ b)", "relative_intensity": 0, "raman_active": true, "kinetic_energy": "H 97%", "motion": "stretches C–H symmetrically"}, {"frequency_cm-1": 3095, "symmetry": "A (∥ b)", "relative_intensity": 31, "raman_active": true, "kinetic_energy": "H 94%", "motion": "stretches N–H"}, {"frequency_cm-1": 3098, "symmetry": "B (⊥ b)", "relative_intensity": 4, "raman_active": true, "kinetic_energy": "H 93%", "motion": "stretches N–H"}, {"frequency_cm-1": 3166, "symmetry": "B (⊥ b)", "relative_intensity": 0, "raman_active": true, "kinetic_energy": "H 90%", "motion": "stretches C–H antisymmetrically"}, {"frequency_cm-1": 3166, "symmetry": "A (∥ b)", "relative_intensity": 0, "raman_active": true, "kinetic_energy": "H 90%", "motion": "stretches C–H antisymmetrically"}, {"frequency_cm-1": 3172, "symmetry": "A (∥ b)", "relative_intensity": 0, "raman_active": true, "kinetic_energy": "H 90%", "motion": "stretches C–H antisymmetrically"}, {"frequency_cm-1": 3172, "symmetry": "B (⊥ b)", "relative_intensity": 0, "raman_active": true, "kinetic_energy": "H 90%", "motion": "stretches C–H antisymmetrically"}, {"frequency_cm-1": 3257, "symmetry": "A (∥ b)", "relative_intensity": 9, "raman_active": true, "kinetic_energy": "H 93%", "motion": "stretches N–H"}, {"frequency_cm-1": 3258, "symmetry": "B (⊥ b)", "relative_intensity": 30, "raman_active": true, "kinetic_energy": "H 93%", "motion": "stretches N–H"}]}, "ground_state": {"method": "r²SCAN+rVV10", "program": "our DFT code", "energy_above_hull_meV_per_atom": 120, "magnetic_order_without_4f_moments": "none"}, "notes_on_the_results": {"notes": ["The Born charges, as means over directions and each element's atoms, are −0.75 for N, 0.19 for H, 4.11 for Er, 1.31 for C and −1.48 for O. A line's dipole needn't follow from the mean Born charges, since their principal values run from −0.24 to 1.25 for H, from −0.01 to 3.38 for C and from −2.83 to −0.65 for O."]}, "run_times": {"this_property": ["Our DFT code, r²SCAN+rVV10 finite-difference Γ-point phonons with their ground state (50 atoms, 24 k-points): 2.7 h on 16 vCPUs (Intel Xeon).", "Our DFT code, r²SCAN DFPT permittivity and Born charges with their ground state (50 atoms, 24 k-points): 3.5 min on 16 vCPUs (Intel Xeon).", "Together these used 43 vCPU-hours."]}}